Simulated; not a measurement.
{"film": "amorphous In–Ga–Zn oxide (In:Ga:Zn = 2:1:1)", "defect": "an oxygen vacancy", "method": "Plane-wave PAW DFT in VASP 6.6.1, with the potentials In_d, Ga_d_GW, Zn, O and H, at 450 eV, in a periodic amorphous cell of about 72 metal atoms, made self-consistent at the one k-point (¼, ¼, ¼). Each run begins with a rough one in PBEsol, which in a charged cell gives a BRMIX warning, as it starts from neutral atoms. Every run is a single point at a structure that r²SCAN relaxed in our DFT code, in a cell that a learned potential had quenched. A defect's structure is a minimum from a search about one site. It needn't be the lowest there, nor its charge the stable one. The cell has one defect for about 100 O, and a uniform background cancels any charge. Its O are matched to the perfect film's by the least movement, which also names any vacant site, and a distance from the defect is from the nearest of that site and its H. r²SCAN and LAK are meta-GGAs, and HSE06 is a screened hybrid. A hyperfine coupling, as ESR or ENDOR sees it, is between the cell's one unpaired electron and a nucleus, with the atoms at rest, scalar relativity and no spin–orbit coupling. It has an isotropic (Fermi contact) part and a dipolar one, and its principal values include both. The core's polarisation is included for O, and left out for the metals. The nuclear g-factors are 5.586 for ¹H, −0.758 for ¹⁷O, 1.231 for ¹¹⁵In, 1.344 for ⁶⁹Ga and 0.350 for ⁶⁷Zn, from PySCF's table. An atom's spin is that within its own sphere, so the atoms' spins add up to less than one, and H's small sphere holds only about 37% of a neutral H atom's. The spread is the share of the atoms over which the spin lies, by the participation ratio of their spins' sizes. The pattern's standard deviation is that in field of all the ESR lines together, resolved splittings included, from the couplings of all the cell's In, Ga and H, taken as those isotopes, over all directions, at a g of 2 and in a much greater field. It isn't one line's width, and where one nucleus gives most of it, ESR may see separate lines. In, Ga and Zn count as bonded to O within 2.65, 2.35 and 2.5 Å, and to H within 2.45, 2.2 and 2.25, and H to O within 1.3.", "film's_making": "The film is modelled by 8 cubic, periodic and stoichiometric cells of 171 atoms, with no surface and no hydrogen of their own. A learned potential cooled each from a melt, at 10 K/ps from 1,900 to 700 K, at no pressure. r²SCAN relaxed the cells to zero pressure, though a cube keeps a shear stress of about 1 GPa, and aged them: it put a vacancy (neutral, and +2) or a proton at each O, or a hydride beside each metal atom, relaxed, undid that and relaxed again, and kept any form that was over 0.04 eV lower with no O–O or metal–metal bond. A wider search can still find lower ones. A sputtered or ALD film isn't made so, and its structure may differ.", "known_errors": "Such a form is almost never the stable one, and many sites have none. Of about 2,100, 99% lay over the mean of the two neighbouring charges in HSE06, and a neutral H atom by 1.7 to 3.2 eV. In eight small radicals in r²SCAN, each element's largest principal values were on average within 3% of those of PySCF with all electrons. In another, whose spin lies in a p orbital of O, r²SCAN's isotropic part there was 50% too large, and HSE06's 4%. At a Zn with spin in its d shell, the core's term that is left out can exceed the isotropic coupling. In six defects' cells in r²SCAN, four k-points moved the largest isotropic coupling by at most 3%, though in three the gap closed, so a larger cell, which wasn't tried, might not hold the electron so. LAK's and HSE06's values are at r²SCAN's structure, and would differ at their own. No second code has repeated a film.", "lab_check": "Against the largest principal values at ten nuclei, of interstitial Zn in ZnSe, H in CaF₂, muonium in MgO and the radicals ZnH, GaO and InO, HSE06's median miss was 5%, with eight within 30%, which passes our bars of 15% and three quarters. r²SCAN's was 5%, and LAK's 6%. But the only Ga and In among them, in GaO and InO, were 46 and 68% too small in HSE06, 30 and 44% in r²SCAN, and 10 and 12% in LAK. We found no measured coupling of a vacancy, or in a film.", "series": "Hyperfine couplings: oxygen vacancies in amorphous In–Ga–Zn oxide (In:Ga:Zn = 2:1:1)", "cell": {"name": "cell 7, site 111", "atoms_with_no_defect": "In36 Ga18 Zn18 O99", "side_Å": 13.11, "film's_density_g/cm³": 6.1}, "charge": "+1", "metals_about_the_vacant_site_in_the_perfect_film": "In3Zn", "atoms_within_4_Å_of_the_defect_or_described_below,_by_their_numbers_in_this_cell,_xyz_in_Å": "the vacant site: 0.00 0.00 0.00; In 23: -0.64 1.64 -1.10; Zn 61: 1.22 -0.60 -1.68; In 27: -1.48 -0.54 1.59; O 106: -0.01 0.88 2.30; In 24: 1.88 0.12 1.75; O 139: 2.56 0.06 -0.32; O 166: -0.24 -2.32 1.65; O 169: 0.37 0.75 -2.82; O 158: 0.39 -2.60 -1.35; O 118: -2.22 -2.07 -0.17; O 83: 1.52 2.52 -0.88; O 147: -2.62 0.95 -1.34; Ga 38: -0.71 -3.20 0.06; O 164: -0.89 3.18 0.39; O 79: 2.60 -1.80 1.68; O 111: -3.27 0.65 1.72; O 136: -1.60 -1.42 -3.21; Ga 53: 0.90 3.76 0.36; Ga 36: 3.40 1.65 -1.07", "about_this_form": ["A wider search in r²SCAN has since found a lower form at this site and charge.", "In r²SCAN this form's highest filled level lies over the conduction edge or within 0.6 eV of it, so in a larger cell the band may take its electrons."], "electrons": "one more than O²⁻, OH⁻, H⁻ and H₂ need", "spin's_spread": {"r²SCAN": 0.117, "LAK": 0.105, "HSE06": 0.086}, "atom_with_the_most_spin_in_its_sphere": {"r²SCAN": "In 23", "LAK": "In 23", "HSE06": "In 23"}, "nuclei,_which_are_any_H_and_the_atoms_with_the_most_spin_or_contact_density": [{"nucleus": "¹¹⁵In of atom 23", "neighbours": "O at 2.11, 2.13, 2.16, 2.18 and 2.34 Å; nearest metal Zn at 2.96 Å", "from_the_defect_Å": 2.08, "in_the_perfect_film": "O at 2.11, 2.11, 2.13, 2.17, 2.18 and 2.43 Å; nearest metal Zn at 2.91 Å", "moved_from_there_Å": 0.03, "spin_in_s,_p_and_d": {"r²SCAN": "0.051 0.035 0.008", "LAK": "0.056 0.041 0.007", "HSE06": "0.062 0.038 0.008"}, "isotropic_coupling_MHz": {"r²SCAN": 1557, "LAK": 1571, "HSE06": 1725}, "principal_values_MHz": {"r²SCAN": [1515, 1516, 1641], "LAK": [1522, 1523, 1669], "HSE06": [1677, 1678, 1820]}}, {"nucleus": "¹¹⁵In of atom 27", "neighbours": "O at 2.14, 2.15, 2.17, 2.17 and 2.45 Å; nearest metal Ga at 3.16 Å", "from_the_defect_Å": 2.24, "in_the_perfect_film": "O at 2.17, 2.17, 2.17, 2.17, 2.19 and 2.59 Å; nearest metal In at 3.19 Å", "moved_from_there_Å": 0.1, "spin_in_s,_p_and_d": {"r²SCAN": "0.044 0.021 0.004", "LAK": "0.045 0.022 0.004", "HSE06": "0.051 0.023 0.004"}, "isotropic_coupling_MHz": {"r²SCAN": 1348, "LAK": 1259, "HSE06": 1461}, "principal_values_MHz": {"r²SCAN": [1322, 1324, 1398], "LAK": [1229, 1232, 1317], "HSE06": [1431, 1433, 1518]}}, {"nucleus": "¹⁷O of atom 147", "neighbours_(and_how_many_O_each_metal_has)": "Zn at 2.07 Å (4 O), In at 2.10 Å (5 O), In at 2.11 Å (5 O), In at 2.40 Å (6 O)", "from_the_defect_Å": 3.09, "in_the_perfect_film": "Zn at 2.04 Å (4 O), In at 2.09 Å (5 O), In at 2.11 Å (6 O), In at 2.40 Å (6 O)", "moved_from_there_Å": 0.03, "spin_in_s,_p_and_d": {"r²SCAN": "0.006 0.038 0.000", "LAK": "0.006 0.043 0.000", "HSE06": "0.007 0.037 0.000"}, "isotropic_coupling_MHz": {"r²SCAN": -54.1, "LAK": -56.8, "HSE06": -59.3}, "principal_values_MHz": {"r²SCAN": [-46.8, -46.9, -68.8], "LAK": [-49.1, -49.3, -72.1], "HSE06": [-51.6, -51.9, -74.5]}}, {"nucleus": "¹⁷O of atom 106", "neighbours_(and_how_many_O_each_metal_has)": "Ga at 1.90 Å (4 O), In at 2.11 Å (4 O), In at 2.17 Å (5 O)", "from_the_defect_Å": 2.47, "in_the_perfect_film": "Ga at 1.83 Å (4 O), In at 2.14 Å (5 O), In at 2.17 Å (6 O)", "moved_from_there_Å": 0.27, "spin_in_s,_p_and_d": {"r²SCAN": "0.010 0.024 0.000", "LAK": "0.010 0.029 0.000", "HSE06": "0.011 0.022 0.000"}, "isotropic_coupling_MHz": {"r²SCAN": -89, "LAK": -90, "HSE06": -100}, "principal_values_MHz": {"r²SCAN": [-84, -84, -99], "LAK": [-84, -85, -101], "HSE06": [-94, -95, -111]}}, {"nucleus": "⁶⁷Zn of atom 61", "neighbours": "O at 1.93, 1.96, 2.02 and 2.19 Å; nearest metal In at 2.96 Å", "from_the_defect_Å": 2.16, "in_the_perfect_film": "O at 1.96, 2.04, 2.05, 2.10 and 2.31 Å; nearest metal In at 2.91 Å", "moved_from_there_Å": 0.13, "spin_in_s,_p_and_d": {"r²SCAN": "0.009 0.004 0.004", "LAK": "0.008 0.004 0.004", "HSE06": "0.009 0.005 0.003"}, "isotropic_coupling_MHz": {"r²SCAN": 39.7, "LAK": 35.2, "HSE06": 39.8}, "principal_values_MHz": {"r²SCAN": [38.1, 38.5, 42.6], "LAK": [33.3, 33.7, 38.6], "HSE06": [38.1, 38.4, 42.8]}}, {"nucleus": "¹¹⁵In of atom 24", "neighbours": "O at 2.04, 2.10, 2.11 and 2.18 Å; nearest metal Zn at 2.92 Å", "from_the_defect_Å": 2.57, "in_the_perfect_film": "O at 2.09, 2.14, 2.15, 2.15 and 2.23 Å; nearest metal Zn at 3.06 Å", "moved_from_there_Å": 0.39, "spin_in_s,_p_and_d": {"r²SCAN": "0.008 0.001 0.000", "LAK": "0.007 0.000 0.000", "HSE06": "0.009 0.002 0.000"}, "isotropic_coupling_MHz": {"r²SCAN": 263, "LAK": 213, "HSE06": 261}, "principal_values_MHz": {"r²SCAN": [261, 261, 267], "LAK": [210, 212, 217], "HSE06": [257, 258, 266]}}], "ESR_pattern's_standard_deviation_mT": {"whole": {"r²SCAN": 214.7, "LAK": 208.8, "HSE06": 234.6}, "without_the_nucleus_that_adds_most": {"r²SCAN": 143.3, "LAK": 132.6, "HSE06": 153.8}}, "run_times": ["r²SCAN single point with spin, and hyperfine couplings, in VASP (170 atoms): 1,375 s on 16 vCPUs (Intel Xeon).", "LAK single point with spin, and hyperfine couplings, in VASP (170 atoms): 1,421 s on 16 vCPUs (Intel Xeon).", "HSE06 single point with spin, and hyperfine couplings, in VASP (170 atoms): 4,412 s on 32 vCPUs (Intel Xeon)."]}